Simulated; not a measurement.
{"step": "NbI* → Nb* + I*", "face": "NbSi₂(10-12)", "about": "Part of a network of reactions for the thermal atomic layer deposition of NbSi2 on itself. The slab was cut from the crystal at rev-vdW-DF2's lattice (a = 4.810, c = 6.607 Å), and is 7.6 Å thick, with its lowest 52% of atoms held and Si outermost. In rev-vdW-DF2 it had the lowest surface energy, by only 1 to 3%, of 24 endings of 6 low-index faces that aren't polar, each in its smallest cell, at chemical potentials midway between those of the film's equilibria with its two neighbouring solids. In rev-vdW-DF2's tests of this slab with Cl, CO and an adatom, a finer k-mesh than the energies' moved an energy of adsorption by up to 0.006 eV (0.5%), a wider cell (where the site was the same) by 0.01 eV (1.0%), and more held layers by 0.03 eV (2.5%), where the percentages are of those energies' mean size.", "method": "Plane-wave PAW DFT in our DFT code. rev-vdW-DF2 made the structures and vibrations, from starts that learned potentials proposed, and r²SCAN+rVV10, optB88-vdW and RPBE are single points on those structures. optB88-vdW is close kin to rev-vdW-DF2, so their agreement shows little, and RPBE has no dispersion, so it binds large fragments too weakly. A star marks what is adsorbed. Each fragment is alone in its cell on a clean face, where a film that grows is crowded and rough. Energies are electronic, with no zero-point energy unless they say so. The slab is Nb27Si60, with its lowest 45 atoms held, in a cell of 1.53 nm² by 25 Å, with a dipole correction. Its k-mesh is 2×2 shifted for structures and 3×3 shifted for energies, which are extrapolated from a Gaussian smearing of 0.2 eV. Each energy had a search for lower electronic states. rev-vdW-DF2's also tested for a magnet, and the other methods have spin only where it found one. Wavenumbers are with the slab held still, so by the reduced mass the stretch of a bond to one of its atoms is too low, by up to about half where that atom is much the lighter. Reactants and products are each at their lowest found, and apart, from runs that aren't among those timed here. Atoms count as bonded within 1.22 times the sum of their covalent radii plus 0.1 Å, and hollows of different stacking aren't told apart.", "search": "The learned potential PET-MAD began 18 scans and 40 guesses with the bonds half made, and refined the lowest, which it also tried at 24 other places. Another learned potential climbed from 32 copies of the lowest tops. DFT tried 4 of the lowest paths, and a lower one may exist. Moves between sites and conformers are taken to be faster than the step. One calculator jumped between all these structures, which is the likely cause of any warning on its trajectory's energy.", "known_errors": ["Against 15 barriers of small molecules on Ru, Rh, Ir and NiAl, derived from measurements (three are those of functionals that match molecular beams, one of them RPBE), the mean absolute error was 0.41 eV (46% of the mean size) in rev-vdW-DF2, 0.50 (55%) in r²SCAN+rVV10, 0.35 (39%) in optB88-vdW and 0.16 (18%) in RPBE. On average rev-vdW-DF2 put the 7 from the gas 0.56 eV (77%) too low, the 5 splittings on the surface 0.29 eV (31%) too low and the 3 recombinations 0.28 eV (22%) too high. In rev-vdW-DF2, 29 differences between them of over 0.2 eV (0.87 on average) were 58% off, and 86% had the right sign. So rev-vdW-DF2 missed our pass mark (0.2 eV and 25%, with differences under 50% off and 85% right in sign). RPBE met it. Trends between faces are barely tested. No measured case had a halogen, a precursor or a large ligand, or was on Mo or a silicide.", "In all 26 whole reactions that were checked against tabulated enthalpies (of metal halides, carbonyls and RuO₄), all four methods put the way from the gaseous precursor to the film too far uphill, by a mean 1.6 to 1.9 eV a molecule (47% to 57% of the mean size). Their spread doesn't show this error, and how it's shared among the steps is unknown.", "A random 162 steps were searched again on PET-MAD alone, about three times as hard and from another seed. In rev-vdW-DF2 its top was over 0.1 eV lower (about 14% of a typical barrier) in 24, and that much higher in 11. Only 10 of the lower ones were converged saddles that lead to the products, and those were at most 0.5 eV lower.", "As a test of the program alone, VASP made r²SCAN+rVV10 single points on the same structures for 1099 steps of smaller fragments without spin. Its barriers differed from our DFT code's by a mean 0.004 eV (0.6% of their mean size), and by at most 0.03."], "outcome": "The top is a saddle that was converged on DFT's forces, with a negative curvature along its mode. DFT relaxations from its two sides gave the structures before and after it. Those could stop at 0.05 eV/Å, so either may be a shelf and no true minimum.", "top_above_the_reactants_eV": {"rev-vdW-DF2": 0.78, "r²SCAN+rVV10": 0.81, "optB88-vdW": 0.83, "RPBE": 0.96, "range": "0.18 eV, 21% of their mean size (0.05 eV without RPBE)"}, "reaction_energy_eV": {"rev-vdW-DF2": 0.63, "r²SCAN+rVV10": 0.43, "optB88-vdW": 0.68, "RPBE": 0.87, "range": "0.44 eV, 67% of their mean size (0.25 eV without RPBE)", "signs": "agree"}, "rates": {"about": "By transition-state theory, at kT/h over the highest in free energy of the top and the two sides, with no tunnelling, diffusion or count of equivalent paths. Where two fragments meet, a constant is per site, and is to be multiplied by both coverages. The adsorbate's atoms vibrate harmonically on a rigid slab, with imaginary modes and those under 50 cm⁻¹ raised to that, which understates the entropy of what is loosely bound.", "°C": [200, 300, 400], "forward": {"rev-vdW-DF2_zero_point_change_to_the_top_eV": -0.01, "rev-vdW-DF2_prefactor_over_the_top_at_300_°C_per_s": "2.0e+12", "log10_rate_constant_per_s": {"rev-vdW-DF2": [4.1, 5.5, 6.5], "r²SCAN+rVV10": [3.8, 5.3, 6.3], "optB88-vdW": [3.6, 5.1, 6.2], "RPBE": [2.1, 3.9, 5.2], "range": [2.0, 1.6, 1.3], "range_without_RPBE": [0.5, 0.4, 0.3]}}, "backward": {"rev-vdW-DF2_zero_point_change_to_the_top_eV": -0.01, "rev-vdW-DF2_prefactor_over_the_top_at_300_°C_per_s": "2.9e+12", "log10_rate_constant_per_s": {"rev-vdW-DF2": [10.9, 11.2, 11.4], "r²SCAN+rVV10": [8.5, 9.2, 9.7], "optB88-vdW": [11.0, 11.2, 11.4], "RPBE": [11.6, 11.7, 11.9], "range": [3.1, 2.5, 2.2], "range_without_RPBE": [2.5, 2.0, 1.7]}}}, "in_rev-vdW-DF2": {"apart": {"NbI*": "Nb to 2 Nb and 5 Si", "Nb*": "Nb to 3 Nb and 6 Si", "I*": "I to 1 Nb and 1 Si"}, "along_the_path": {"before": {"eV_against_the_top_on_the_structures_mesh": -0.43, "parting_Nb1–I2_Å": 2.83, "bonded": "Nb to 2 Nb and 5 Si; I to 1 Nb"}, "top": {"eV_against_the_top_on_the_structures_mesh": 0.0, "parting_Nb1–I2_Å": 3.8, "bonded": "Nb to 2 Nb and 5 Si; I to 1 Nb and 1 Si"}, "after": {"eV_against_the_top_on_the_structures_mesh": 0.0, "parting_Nb1–I2_Å": 4.05, "bonded": "Nb to 2 Nb and 5 Si; I to 1 Nb and 1 Si"}}, "at_the_top": {"bonds_to_the_slab_Å": {"Nb1–Si(s)": [2.49, 2.55, 2.66, 2.67, 2.67], "Nb1–Nb(s)": [3.01, 3.24], "I2–Si(s)": [2.75], "I2–Nb(s)": [2.97]}, "bader_charge_e": 0.26, "bader_charges_e": {"Nb1": 0.68, "I2": -0.41}, "work_function_eV": {"clean": 4.98, "with_it": 4.57}, "d_band_centre_of_the_bonded_atoms_when_clean_eV": 0.64, "largest_move_of_a_slab_atom_Å": 0.36, "wavenumbers_cm-1": "17i 38 102 117 172 209", "structure_Å": "Nb1 0.00 0.00 0.84; I2 -3.44 -1.02 2.08; Si(s) -0.11 0.17 -1.64; Nb(s) 0.69 2.74 -0.74; Nb(s) -2.47 -0.74 -0.71; Si(s) 1.74 -1.35 -0.65; Si(s) 2.38 0.94 0.05; Si(s) -0.57 -2.47 -0.01; Si(s) -1.68 1.77 0.08; Si(s) -4.83 -2.03 -0.07"}}, "notes_on_the_results": {"doubts": ["Nb* moves an atom of the slab by 0.81 Å, so it doesn't simply lie on the face as that was cut."]}, "run_times": ["a search for a fragment's poses with the learned potential PET-MAD (89 atoms): 179 s on 16 vCPUs (AMD EPYC).", "a search for a step's saddles with the learned potential PET-MAD (89 atoms): 705 s on 16 vCPUs (Intel Xeon).", "rev-vdW-DF2 search for a saddle and its ends in our DFT code, with the learned potential PET-MAD choosing the steps, 2 runs (89 atoms): 2,154 to 2,545 s each on 16 vCPUs (Intel Xeon).", "rev-vdW-DF2 relaxation of a slab in our DFT code (87 atoms): 33 s on 16 vCPUs (AMD EPYC).", "rev-vdW-DF2 single point on a slab in our DFT code, with a search for lower electronic states, 3 runs (87 to 89 atoms): 16 to 235 s each on 16 vCPUs (AMD EPYC).", "r²SCAN+rVV10 single point on a slab in our DFT code, with a search for lower electronic states, 2 runs (87 to 89 atoms): 89 to 1,084 s each on 16 vCPUs (AMD EPYC, Intel Xeon).", "optB88-vdW single point on a slab in our DFT code, with a search for lower electronic states, 2 runs (87 to 89 atoms): 48 to 168 s each on 16 vCPUs (AMD EPYC, Intel Xeon).", "RPBE single point on a slab in our DFT code, with a search for lower electronic states, 2 runs (87 to 89 atoms): 24 to 34 s each on 16 vCPUs (AMD EPYC).", "searches for saddles and their ends with a learned potential, and not DFT (89 atoms): 27 s on one shared H100.", "rev-vdW-DF2 force constants of an adsorbate by finite differences in our DFT code (89 atoms): 154 s on 16 vCPUs (AMD EPYC)."]}